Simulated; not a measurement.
{"formula": "MgGa2SnAs4", "space_group": "I-42m", "property": "surface energy and band edges", "of": {"face": "(1 0 1)", "terminations": ["Sn, with As at 0.62 Å beneath it as cut", "As, with Ga at 0.68 Å, As at 1.39 Å and Mg at 1.98 Å beneath it as cut"]}, "method": {"name": "r²SCAN+rVV10 on a slab, with HSE06 for the band edges that are marked so", "program": "dft", "known_error": "In our tests on ten faces, ionisation energies were on average 0.4 eV off in HSE06 and 0.8 in r²SCAN, and up to 1.1 and 1.7 too low (MgO), and seven faces' affinities 0.3 and 0.4 eV off on average, and up to 0.9 and 1.2; the surface energy is untested."}, "notes": ["The cut breaks 5.2 Ga–As (2.47 Å) and 5.2 Sn–As (2.60 Å) bonds per nm², for the two new faces together.", "The slab's two sides differ, so its energy and stress are their means, and any pair of numbers is in the order of the terminations.", "The slab is bare and stoichiometric. A learned potential (PET-OMat) chose its cut and starting positions, from which r²SCAN+rVV10 relaxed it, with its middle held. A reconstruction may have been missed.", "The remaining notes are on the crystal's structure and ground state.", "With spin–orbit coupling a gap in r²SCAN+rVV10 is usually too narrow, so it needn't be nearer the real one than the gap without."], "caution": "Some of these results are doubtful; see the notes after them.", "structure": {"cell": {"a": 5.819, "c": 11.735}, "sites": [["Mg", "2a", 0, 0, 0], ["Ga", "4d", 0, 0.5, 0.25], ["Sn", "2b", 0, 0, 0.5], ["As", "8i", 0.2471, 0.2471, 0.1333]], "relaxed_in": "r²SCAN+rVV10", "starting_structure": "a calculated one from the Alexandria database", "slab": {"atoms": 32, "thickness_A": 20.9, "surface_cell": {"a": 5.82, "b": 7.17, "gamma": 114.0}}}, "values": {"mean_surface_energy_J_per_m2": 1.07, "ionisation_energy_eV": [5.13, 5.36], "electron_affinity_eV": [4.31, 4.54], "ionisation_energy_hse06_eV": [5.28, 5.52], "electron_affinity_hse06_eV": [4.11, 4.36], "mean_tensile_surface_stress_averaged_over_directions_N_per_m": 0.9, "outer_atoms_move_out_from_slab_middle_A": [{"Sn": -0.49}, {"As": 0.04}]}, "ground_state": {"method": "r²SCAN+rVV10", "program": "dft", "energy_above_hull_meV_per_atom": 24, "magnetic_order": "none"}, "notes_on_the_results": {"notes": ["Relaxing forms new As–As bonds of 2.47 Å.", "It moves As atoms by up to 1.4 Å, so the values are of a face that has rearranged, and may no longer end as it was cut.", "The values leave out spin–orbit coupling, which takes the crystal's gap from 0.82 to 0.72 eV, and can move both band edges.", "Another cut of this face gives 1.01 J/m², as the mean of its two sides.", "Another cut of this face gives 1.03 J/m².", "The remaining notes are on the crystal's structure and ground state.", "At its size, the gap in r²SCAN+rVV10 is typically 20 to 40% too narrow, by our tests, and can be under half the real one."]}, "run_times": {"this_property": ["The learned potential PET-OMat, first guess at the structure, which DFT may not use (8 atoms): 12 s on 4 vCPUs (AMD EPYC).", "The learned potential PET-OMat, screening and relaxations of candidate slabs, 3 runs (at most 128 atoms): from 69 s (1 face) to 4.5 min (13 faces) on 16 vCPUs (AMD EPYC), summing to 7.1 min.", "r²SCAN+rVV10 single point, 21 runs: from 12 s (24 atoms, 16 k-points, cell with vacuum) to 5.0 min (64 atoms, 50 k-points, cell with vacuum) on 16 vCPUs, summing to 22 min.", "r²SCAN+rVV10 single point, 6 runs: from 18 s (8 atoms, 140 k-points) to 57 s (24 atoms, 9 k-points, cell with vacuum) on 4 vCPUs, summing to 3.1 min.", "r²SCAN+rVV10 single point (8 atoms, 144 k-points): 16 s on 4 vCPUs (Intel Xeon 6975P-C).", "r²SCAN+rVV10 relaxation in a fixed cell (24 atoms, 16 k-points, cell with vacuum, 6 steps): 4 s on one H100 GPU.", "r²SCAN+rVV10 relaxation in a fixed cell, 10 runs (cell with vacuum): from 19 s (32 atoms, 16 k-points, 2 steps) to 8.2 min (64 atoms, 21 k-points, 9 steps) on 16 vCPUs, summing to 18 min.", "r²SCAN+rVV10 single point with band energies, 4 runs (cell with vacuum): from 52 s (40 atoms, 16 k-points, bands at 20 k-points) to 1.9 min (64 atoms, 15 k-points, bands at 18 k-points) on 16 vCPUs, summing to 5.2 min.", "r²SCAN+rVV10 single point with band energies, 2 runs (8 atoms, bands at 1 k-point): 5 s (75 k-points) and 6 s (5×5×5 k-mesh) on 4 vCPUs (AMD EPYC).", "HSE06 single point with band energies (8 atoms, 75 k-points, bands at 1 k-point): 19 s on 16 vCPUs (AMD EPYC).", "HSE06 single point, 5 runs (cell with vacuum): from 36 s (24 atoms, 9 k-points) to 6.9 min (48 atoms, 8 k-points) on 16 vCPUs (AMD EPYC), summing to 13 min.", "Together these used 18 vCPU-hours and 4 s of an H100.", "These runs were for 6 cuts of its faces together."]}}